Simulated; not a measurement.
{"formula": "U2(C2O4)F6·2H2O", "space_group": "C2/c", "property": "altermagnetism and spin splitting", "method": {"name": "r²SCAN+U (U = 1 eV on uranium)", "program": "dft", "known_error": "Its classing of a given order agreed with a second analysis for all 137 antiferromagnets in our tests, so it is as sure as the calculated order and structure."}, "notes": ["These values belong to the calculated collinear order, which may well not be the real one, and another order would have others.", "The values leave out spin–orbit coupling.", "The remaining notes are on the crystal's structure and ground state.", "The moments on uranium are the spins alone, without the orbital moment, which opposes the spin and is usually as large or larger. The real moments on uranium, and their order, may be quite different, or they may vanish.", "In our tests on UO₂, CeO₂ and CeF₃, the gap in r²SCAN+U was about 1 to 3 eV too narrow (against the measured gaps in Chen and Kaltsoyannis, J. Phys. Chem. C 126, 11426, 2022; Lukens et al., Chemical Science, 2023; and Itoh et al., Journal of Luminescence, 2009).", "With spin–orbit coupling a gap in r²SCAN+U is usually too narrow, so it needn't be nearer the real one than the gap without.", "r²SCAN+U can choose the wrong magnetic order, or give one to a crystal that really has none."], "caution": "The crystal's structure or ground state is in some doubt; see the notes after the results.", "values": {"is_altermagnet": false, "largest_spin_moment_within_a_sphere_μB": 1.7, "best_other_order_less_best_altermagnet_meV_per_magnetic_atom": -0.6}, "structure": {"cell": {"a": 17.409, "b": 6.053, "c": 8.625, "beta": 96.3}, "sites": [["U", "8f", 0.173, 0.1159, 0.1285], ["H", "8f", 0.0862, 0.4492, 0.6907], ["H", "8f", 0.1343, 0.4784, 0.3448], ["C", "8f", 0.0038, 0.114, 0.5401], ["O", "8f", 0.0522, 0.2419, 0.9826], ["O", "8f", 0.0666, 0.152, 0.6233], ["O", "8f", 0.1085, 0.4217, 0.2467], ["F", "8f", 0.1557, 0.0473, 0.39], ["F", "8f", 0.2023, 0.4079, 0.9805], ["F", "8f", 0.2327, 0.205, 0.7092]], "relaxed_in": "r²SCAN+U (U = 1 eV on uranium)", "starting_structure": "a measured one from the Crystallography Open Database"}, "ground_state": {"method": "r²SCAN+U", "program": "dft", "energy_above_hull_meV_per_atom": 4, "magnetic_order": "antiferromagnetic", "kind_of_order_is_decided_in_this_method": false}, "notes_on_the_results": {"notes": ["In the calculated order, spins are opposed in all of the U–U pairs at 4.00 Å and in all at 4.42 Å. The real crystal's pattern can be another.", "It isn't an altermagnet, since an inversion takes one spin's atoms to the other's, which makes the two spins' bands the same at every k-point. Of the orders that were searched, the best altermagnet lies 0.6 meV per U higher. That compares the best order of each sort on the structure and k-points of the search's rougher runs, and so leaves out what each gains by relaxing.", "The remaining notes are on the crystal's structure and ground state.", "The magnetic order is undecided, since the lowest states are too close to rank with confidence.", "The gap depends on the order: in r²SCAN+U and on the same k-points, another state, with a net moment of 1.0 μB per formula unit, has a gap that is 0.14 eV narrower."]}}